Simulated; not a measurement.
{"formula": "Ti2NiRhSb2", "space_group": "R3m", "property": "relaxed structure and formation energy", "method": {"name": "r²SCAN", "program": "dft", "known_error": "On compounds other than oxides and halides in our tests, it missed measured formation enthalpies by 0.06 eV per atom and volumes by 1.6% on average. Its competing phases and elements may have used one too. Put on one zero, their energies agreed within 0.13 meV per atom in nine of ten, but about one magnetic run in fifty ended in another state."}, "notes": ["A learned potential took the relaxation's first steps, and DFT finished it. No distortion of lower symmetry was looked for, except any that an order of spins or orbitals brings, so the crystal may be unstable against one.", "The values with spin–orbit coupling rest on a further run, with no atom moved and the spins started along c. All the others leave it out.", "The hull is built from a list of measured and predicted phases of these elements, in the same method. Most of those were relaxed by a learned potential and then loosely by DFT, which in a few left the potential's cell as it was.", "In our tests the cohesive energies of 22 transition metals missed by 0.4 eV per atom on average, and a compound carries its elements' errors in proportion.", "The states at the Fermi level are averaged over about 0.1 eV.", "A label such as Ti1 counts that element's sites, in the structure's order.", "Our list of phases has no other structure of this formula, so none was compared.", "r²SCAN can give a metal moments that are too large, or that the real one lacks, and can choose the wrong order."], "caution": "Some of these results are doubtful; see the notes after them.", "structure": {"cell": {"a": 4.242, "c": 20.98}, "sites": [["Ti", "3a", 0, 0, 0], ["Ti", "3a", 0, 0, 0.4972], ["Ni", "3a", 0, 0, 0.1211], ["Rh", "3a", 0, 0, 0.6253], ["Sb", "3a", 0, 0, 0.244], ["Sb", "3a", 0, 0, 0.7511]], "relaxed_in": "r²SCAN", "before_relaxation": {"source": "a calculated one, made by putting other elements into a structure from the Materials Project or the Crystallography Open Database and relaxing it with the learned potential PET-OMat", "space_group": "R3m", "cell": {"a": 4.276, "c": 21.001}, "sites": [["Ti", "3a", 0, 0, 0], ["Ti", "3a", 0, 0, 0.4967], ["Ni", "3a", 0, 0, 0.1229], ["Rh", "3a", 0, 0, 0.6232], ["Sb", "3a", 0, 0, 0.245], ["Sb", "3a", 0, 0, 0.7503]]}}, "values": {"formation_energy_eV_per_atom": -0.724, "energy_above_hull_meV_per_atom": 51, "cohesive_energy_eV_per_atom": 4.82, "band_gap_eV": 0.0, "states_at_fermi_level_per_eV_per_atom": 0.61, "unenhanced_sommerfeld_coefficient_mJ_per_K2_per_mol_of_atoms": 1.43, "density_g_per_cm3": 7.63, "volume_Å3_per_atom": 18.16, "magnetic_order": "antiferromagnetic", "kind_of_order_is_decided_in_this_method": false, "net_moment_μB_per_formula_unit": 0.0, "formation_energy_with_spin_orbit_eV_per_atom": -0.72, "band_gap_with_spin_orbit_eV": 0.0, "states_at_fermi_level_with_spin_orbit_per_eV_per_atom": 0.61, "dimensions_of_bonding": 3, "is_polar": true, "nearest_neighbours_Å": {"Ti–Ni": 2.54, "Ni–Sb": 2.57, "Ti–Rh": 2.6}, "neighbours": {"Ti1": "1 Ni at 2.54 Å, 3 Rh at 2.60 Å and 6 Sb (3 at 3.02 and 3 at 3.08 Å)", "Ti2": "3 Ni at 2.61 Å, 1 Rh at 2.69 Å and 6 Sb (3 at 2.96 and 3 at 2.97 Å)", "Ni": "4 Ti (1 at 2.54 and 3 at 2.61 Å) and 4 Sb (3 at 2.57 and 1 at 2.58 Å)", "Rh": "4 Ti (3 at 2.60 and 1 at 2.69 Å) and 4 Sb (1 at 2.64 and 3 at 2.65 Å)", "Sb1": "1 Ni at 2.58 Å, 3 Rh at 2.65 Å and 6 Ti (3 at 2.97 and 3 at 3.08 Å)", "Sb2": "3 Ni at 2.57 Å, 1 Rh at 2.64 Å and 6 Ti (3 at 2.96 and 3 at 3.02 Å)"}, "lowest_mixture_of_other_formulas": [{"formula": "TiRhSb", "space_group": "F-43m", "share_of_atoms": 0.5, "formation_energy_eV_per_atom": -0.941, "structure_is_by_analogy": true}, {"formula": "Ti3Ni4Sb4", "space_group": "I-42m", "share_of_atoms": 0.383, "formation_energy_eV_per_atom": -0.629, "structure_is_from": "OQMD"}, {"formula": "Ti10NiSb5", "space_group": "I422", "share_of_atoms": 0.088, "formation_energy_eV_per_atom": -0.568, "structure_is_by_analogy": true}, {"formula": "TiNi3", "space_group": "P6_3/mmc", "share_of_atoms": 0.029, "formation_energy_eV_per_atom": -0.465, "structure_is_from": "the Materials Project"}], "energy_above_that_mixture_meV_per_atom": 51}, "notes_on_the_results": {"notes": ["The formation energy is relative to ω-Ti (lower in r²SCAN than its usual form), ferromagnetic fcc Ni, fcc Rh and rhombohedral Sb.", "The magnetic order is undecided, since the lowest states are too close to rank with confidence."]}, "run_times": {"relaxation_and_ground_state": ["r²SCAN single point, 7 runs: from 10 s (6 atoms, 338 k-points, light settings) to 36 s (6 atoms, 864 k-points, spin-polarised) on 4 vCPUs (AMD EPYC), summing to 2.4 min.", "r²SCAN single point (12 atoms, 432 k-points, spin-polarised): 24 s on 16 vCPUs (AMD EPYC).", "r²SCAN relaxation (6 atoms, 392 k-points, spin-polarised, 6 steps): 18 s on 16 vCPUs (AMD EPYC).", "r²SCAN single point, 3 runs (spin-polarised, light settings): from 81 s (12 atoms, 196 k-points) to 2.3 min (24 atoms, 128 k-points) on 16 vCPUs (AMD EPYC), summing to 5.3 min.", "r²SCAN single point with band energies (12 atoms, 432 k-points, bands at 111 k-points, spin-polarised): 32 s on 16 vCPUs (AMD EPYC).", "r²SCAN single point with density of states (12 atoms, 100 k-points, 800-point k-mesh for the density of states, spin-polarised): 26 s on 16 vCPUs (AMD EPYC).", "r²SCAN+SOC single point with density of states (12 atoms, 100 k-points, 800-point k-mesh for the density of states): 2.5 min on 16 vCPUs (AMD EPYC).", "Together these used 2.7 vCPU-hours."]}}